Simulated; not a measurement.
{"formula": "CuFe(NO)(CN)5", "space_group": "I4mm", "property": "orbital make-up of the electronic states", "method": {"name": "r²SCAN, with Löwdin's projections of the states", "program": "our DFT code", "known_error": "In our tests on 61 crystals, our DFT code and VASP agreed within 0.05 eV on a centre and 1 point on a share nine times in ten, but another choice of orbitals often changes a share by 10 to 60% of itself, and typically moves a centre by 0.1 eV, or by 0.3 for an early metal's d and 0.7 for a metal's p."}, "notes": ["Our DFT code projects the states on free atoms' orbitals, made orthogonal by Löwdin's method, and our own script averages over energy, so counts and shares are approximate.", "A shell's centre is the mean energy of the middle 80% of its filled states, over all its element's atoms, and its marks are the means around their 10% and 90% points. Its count includes its share of the bonds, so a formally empty shell has one too.", "What a shell has below the lowest energy that is counted, as in the 2s bands of N, O and F, is left out, so its count can be short.", "Energies are from the valence-band top, and states are counted down to −12 eV. A shell may have gaps between its marks, so its centre is a mean and needn't be a level. Weight in a distant band can pull a mark far out, and the centre too.", "The shares of the highest filled and the lowest empty state are means over any states that are degenerate with them. Those within 0.3 eV can differ, since a flatter band nearby can outweigh that state.", "The rest of the states lies in shells that aren't named, such as most elements' outer s, or in no orbital, as between the atoms. Most metals' empty p shells aren't projected on, so their neighbours' counts and shares take in part of that weight.", "The remaining notes are on the crystal's structure and ground state.", "r²SCAN can choose the wrong magnetic order, or give one to a crystal that really has none."], "caution": "The crystal's structure or ground state is in some doubt; see the notes after the results.", "structure": {"cell": {"a": 7.081, "c": 10.929}, "sites": [["Cu", "2a", 0, 0, 0], ["Fe", "2a", 0, 0, 0.481], ["C", "2a", 0, 0, 0.3044], ["C", "8c", 0.1908, 0.1908, 0.4711], ["O", "2a", 0, 0, 0.7342], ["N", "2a", 0, 0, 0.1986], ["N", "2a", 0, 0, 0.6311], ["N", "8c", 0.194, 0.194, 0.9748]], "relaxed_in": "r²SCAN", "starting_structure": "a calculated one from the Materials Project"}, "values": {"filled_shells": {"Cu 3d": {"electrons_per_atom": 9.2, "centre_eV": -1.97, "lower_mark_eV": -4.9, "upper_mark_eV": -0.4}, "Fe 3d": {"electrons_per_atom": 6.6, "centre_eV": -2.49, "lower_mark_eV": -5.9, "upper_mark_eV": -0.5}, "C 2p": {"electrons_per_atom": 2.5, "centre_eV": -3.27, "lower_mark_eV": -6.1, "upper_mark_eV": -1.5}, "O 2p": {"electrons_per_atom": 3.8, "centre_eV": -7.68, "lower_mark_eV": -9.3, "upper_mark_eV": -2.1}, "N 2p": {"electrons_per_atom": 3.5, "centre_eV": -3.63, "lower_mark_eV": -8.0, "upper_mark_eV": -1.2}}, "shares_within_0.3_eV_of_the_valence_band_top_percent": {"Cu 3d": 68, "N 2p": 13, "C 2p": 5, "Fe 3d": 4, "the rest": 10}, "shares_within_0.3_eV_of_the_conduction_band_bottom_percent": {"N 2p": 35, "Cu 3d": 22, "O 2p": 18, "Fe 3d": 16, "C 2p": 1, "the rest": 8}, "shares_of_the_highest_filled_state_percent": {"Cu 3d": 69, "N 2p": 13, "C 2p": 5, "Fe 3d": 2, "the rest": 11}, "shares_of_the_lowest_empty_state_percent": {"Cu 3d": 54, "N 2p": 18, "Fe 3d": 7, "O 2p": 4, "C 2p": 1, "the rest": 15}}, "ground_state": {"method": "r²SCAN", "program": "our DFT code", "energy_above_hull_meV_per_atom": 553, "magnetic_order": "antiferromagnetic"}, "notes_on_the_results": {"notes": ["The remaining notes are on the crystal's structure and ground state.", "The spins lie 7.1 Å or more apart and hardly couple, so they would be paramagnetic at all but the lowest temperatures.", "Without a U, the gap in r²SCAN of a compound with moments on an open d shell can be several times too narrow."]}, "run_times": {"this_property": ["Our DFT code, r²SCAN single point with density of states (28 atoms, 5×5×5 k-mesh, 10×10×10 k-mesh for the density of states, spin-polarised): 8.7 min on 16 vCPUs (Intel Xeon)."]}}